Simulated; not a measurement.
{"series": "on hydroxylated α-Al₂O₃(0001), with 15.3 bridging OH per nm²: a surface O displaces CO from a precursor of Ru", "what_changes": "the rest of the precursor", "about": "These values are gathered from the members' own records, and the series may have further members that aren't given here. A pair of members is compared in the methods that have both. The methods disagree on it if two put it in opposite orders, each by more than any stated margin, and it's otherwise too close to tell if one is within that margin. Signs are counted likewise. A percentage is null where the mean size is within the margin. Agreement between methods doesn't show that they're right.", "quantities": [{"quantity": "the adsorption energy, in eV", "methods_and_checks": ["Plane-wave PAW DFT on slabs in the DFT code, with no zero-point terms. A learned potential proposed the structures, r²SCAN+rVV10 converged them, and any other method is a single point on those. This sort of step hasn't been checked against measurements. Where 17 of our saddles' energies from the gas were set against experiments, mostly for small molecules on silicon and metals, r²SCAN+rVV10 was off by 0.38 eV on average (70% of their mean size), and too low in 16. On the same structures the error was 0.30 eV (55%) in rev-vdW-DF2, 0.28 eV (51%) in RPBE. RPBE has no dispersion term, so can put a state that dispersion binds, as it does a large adsorbed molecule, far too high. The methods' agreement is therefore also counted without it."], "members": [{"member": "Ru(chd)(CO)₃", "note": "Its own record lists a doubt. Its path starts with a bond already parted, so its barrier may be only a later part's. Its largest rise ends at a product far above its lowest.", "r²SCAN+rVV10": -0.77, "HSE06-D3(BJ)": -0.85, "rev-vdW-DF2": -0.64, "RPBE": 0.26, "ωB97M-V": -0.8}, {"member": "Ru(dmbd)(CO)₃", "r²SCAN+rVV10": -0.75, "HSE06-D3(BJ)": -0.85, "rev-vdW-DF2": -0.64, "RPBE": 0.35, "ωB97M-V": -0.81}], "agreement": {"margin": 0.03, "all methods but RPBE": {"on_each_member's_sign": {"agree": 2, "disagree": 0}, "on_each_pair's_order": {"agree": 0, "disagree": 0, "too_close_to_tell": 1}}, "all methods": {"on_each_member's_sign": {"agree": 0, "disagree": 2}, "on_each_pair's_order": {"agree": 0, "disagree": 0, "too_close_to_tell": 1}}, "HSE06-D3(BJ) against r²SCAN+rVV10": {"on_each_member's_sign": {"agree": 2, "disagree": 0}, "on_each_pair's_order": {"agree": 0, "disagree": 0, "too_close_to_tell": 1}, "mean_difference": -0.09, "mean_absolute_difference_as_percent_of_the_mean_size": 11.8, "mean_absolute_difference_in_changes_between_members_as_percent_of_their_mean_size": null}, "rev-vdW-DF2 against r²SCAN+rVV10": {"on_each_member's_sign": {"agree": 2, "disagree": 0}, "on_each_pair's_order": {"agree": 0, "disagree": 0, "too_close_to_tell": 1}, "mean_difference": 0.12, "mean_absolute_difference_as_percent_of_the_mean_size": 15.8, "mean_absolute_difference_in_changes_between_members_as_percent_of_their_mean_size": null}, "ωB97M-V against r²SCAN+rVV10": {"on_each_member's_sign": {"agree": 2, "disagree": 0}, "on_each_pair's_order": {"agree": 0, "disagree": 0, "too_close_to_tell": 1}, "mean_difference": -0.045, "mean_absolute_difference_as_percent_of_the_mean_size": 5.9, "mean_absolute_difference_in_changes_between_members_as_percent_of_their_mean_size": null}, "RPBE against r²SCAN+rVV10": {"on_each_member's_sign": {"agree": 0, "disagree": 2}, "on_each_pair's_order": {"agree": 0, "disagree": 0, "too_close_to_tell": 1}, "mean_difference": 1.06, "mean_absolute_difference_as_percent_of_the_mean_size": 140.1, "mean_absolute_difference_in_changes_between_members_as_percent_of_their_mean_size": null}}}, {"quantity": "the reaction energy, in eV", "methods_and_checks": ["Plane-wave PAW DFT on slabs in the DFT code, with no zero-point terms. A learned potential proposed the structures, r²SCAN+rVV10 converged them, and any other method is a single point on those. This sort of step hasn't been checked against measurements. Where 17 of our saddles' energies from the gas were set against experiments, mostly for small molecules on silicon and metals, r²SCAN+rVV10 was off by 0.38 eV on average (70% of their mean size), and too low in 16. On the same structures the error was 0.30 eV (55%) in rev-vdW-DF2, 0.28 eV (51%) in RPBE. RPBE has no dispersion term, so can put a state that dispersion binds, as it does a large adsorbed molecule, far too high. The methods' agreement is therefore also counted without it."], "members": [{"member": "Ru(chd)(CO)₃", "note": "Its own record lists a doubt. Its path starts with a bond already parted, so its barrier may be only a later part's. Its largest rise ends at a product far above its lowest.", "r²SCAN+rVV10": 0.58, "HSE06-D3(BJ)": 0.47, "rev-vdW-DF2": 0.7, "RPBE": 1.74, "ωB97M-V": 0.28}, {"member": "Ru(dmbd)(CO)₃", "r²SCAN+rVV10": 0.49, "HSE06-D3(BJ)": 0.39, "rev-vdW-DF2": 0.62, "RPBE": 1.72, "ωB97M-V": 0.2}], "agreement": {"margin": 0.03, "all methods but RPBE": {"on_each_member's_sign": {"agree": 2, "disagree": 0}, "on_each_pair's_order": {"agree": 1, "disagree": 0}}, "all methods": {"on_each_member's_sign": {"agree": 2, "disagree": 0}, "on_each_pair's_order": {"agree": 0, "disagree": 0, "too_close_to_tell": 1}}, "HSE06-D3(BJ) against r²SCAN+rVV10": {"on_each_member's_sign": {"agree": 2, "disagree": 0}, "on_each_pair's_order": {"agree": 1, "disagree": 0}, "mean_difference": -0.105, "mean_absolute_difference_as_percent_of_the_mean_size": 19.6, "mean_absolute_difference_in_changes_between_members_as_percent_of_their_mean_size": 11.1}, "rev-vdW-DF2 against r²SCAN+rVV10": {"on_each_member's_sign": {"agree": 2, "disagree": 0}, "on_each_pair's_order": {"agree": 1, "disagree": 0}, "mean_difference": 0.125, "mean_absolute_difference_as_percent_of_the_mean_size": 23.4, "mean_absolute_difference_in_changes_between_members_as_percent_of_their_mean_size": 11.1}, "ωB97M-V against r²SCAN+rVV10": {"on_each_member's_sign": {"agree": 2, "disagree": 0}, "on_each_pair's_order": {"agree": 1, "disagree": 0}, "mean_difference": -0.295, "mean_absolute_difference_as_percent_of_the_mean_size": 55.1, "mean_absolute_difference_in_changes_between_members_as_percent_of_their_mean_size": 11.1}, "RPBE against r²SCAN+rVV10": {"on_each_member's_sign": {"agree": 2, "disagree": 0}, "on_each_pair's_order": {"agree": 0, "disagree": 0, "too_close_to_tell": 1}, "mean_difference": 1.2, "mean_absolute_difference_as_percent_of_the_mean_size": 223.4, "mean_absolute_difference_in_changes_between_members_as_percent_of_their_mean_size": 77.8}}}]}